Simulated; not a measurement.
{"material": "amorphous Nb₀.₈Y₀.₂O₂.₃ on 4H-SiC", "family": "amorphous insulators on GaN and silicon carbide", "design": {"channel": "4H-SiC", "host": "Nb", "guest": "Y", "share": 0.2, "nitrogen": 0}, "what": "one periodic stack of amorphous Nb₀.₈Y₀.₂O₂.₃ and 4H-SiC(0001), with two interfaces", "formula": "Nb24Y6C120H24O81Si120", "method": "Quenched from the melt with the learned potential PET-MAD, and partly relaxed in r²SCAN with the channel's inner planes held. The barriers use this stack's line-up, HSE06 edges for the channel, and dielectric-dependent PBE0 edges for the vibrating glass. The channel is two mirrored halves, whose backs are capped with hydrogen and face each other across a gap.", "check_against_measurements": {"summary": "Barriers for holes were compared with 18 photoemission values from three groups, mostly of simple oxides on GaN. A change of insulator within one group's values was 0.63 eV off, against 1.03 eV for predicting no change, but among the metal oxides alone it was hardly better than predicting no change. Barriers for electrons failed the same check (1.6 eV off, no better than no change), and oxynitrides, the interface's own dipole and the other properties are unchecked.", "properties": {"barrier for holes": {"bar": "missed, with an error in a change of 0.63 eV, where 0.5 was allowed and predicting no change gives 1.03", "least_change_taken_as_resolved": "0.65 eV"}}, "failed": {"barrier for electrons": "an error in a change of 1.63 eV, against a bar of 0.50 and 1.60 for predicting no change"}}, "known_limit": "Against 12 measured cases on GaN and SiC, ten of this method's conduction edges were within about 0.8 eV, as often high as low. MgO's was about 3 eV too low, and that of an oxide of Al and Ti 1.5 eV too high. So a change in the barrier for electrons between insulators was no better than predicting none.", "caveats": ["By our own rule, a cell is partly crystallised if its cations' strongest Bragg peak is over half a perfect crystal's. Glassy ones have 0.15 to 0.4 of it, and some lie between.", "The hybrid's gaps of these glasses can miss those of real films by about 2 eV either way. Silica's is 9.9 eV against a measured 8.9 (Afanas'ev and Stesmans, 2000), and MgO's barriers on GaN are 2.3 eV for holes and 0.1 for electrons, against a measured 1.2 and 2.8 (Supardan and colleagues, 2019)."], "quench_ps": 13.8, "partly_crystallised": false, "strongest_bragg_peak_of_the_cations": 0.366, "barriers_ev": {"electrons": 0.161, "holes": 2.006}, "r2scan_gap_at_one_k_point_ev": 1.067, "largest_force_left_ev_angstrom": 0.379, "structure_from_learned_potential": {"lattice_angstrom": [[9.228, 5.328, 0.0], [-9.228, 5.328, 0.0], [0.0, 0.0, 49.434]], "sites_fractional": [["Si", 0.0031, 0.499, 0.5545], ["Si", 0.1688, 0.8356, 0.5547], ["Si", 0.9995, 0.9995, 0.5548], ["Si", 0.1683, 0.3322, 0.554], ["Si", 0.3342, 0.6661, 0.5552], ["Si", 0.334, 0.1661, 0.5541], ["Si", 0.501, 0.5034, 0.5552], ["Si", 0.6716, 0.8369, 0.5546], ["Si", 0.5026, 0.0043, 0.5552], ["Si", 0.6738, 0.3447, 0.5576], ["Si", 0.838, 0.67, 0.553], ["Si", 0.837, 0.1696, 0.5545], ["C", 0.1688, 0.6674, 0.5421], ["C", 0.3365, 0.0017, 0.5417], ["C", 0.1668, 0.1654, 0.5417], ["C", 0.3343, 0.5007, 0.5418], ["C", 0.5017, 0.8351, 0.543], ["C", 0.5031, 0.3361, 0.5434], ["C", 0.6677, 0.6682, 0.5418], ["C", 0.8358, 0.0026, 0.5416], ["C", 0.6697, 0.173, 0.5434], ["C", 0.8375, 0.5017, 0.5417], ["C", 0.0033, 0.8373, 0.5413], ["C", 0.0029, 0.3337, 0.5412], ["Si", 0.1669, 0.6665, 0.5038], ["Si", 0.3339, 0.0002, 0.5036], ["Si", 0.1663, 0.1661, 0.5035], ["Si", 0.3334, 0.5002, 0.5036], ["Si", 0.5, 0.8336, 0.504], ["Si", 0.501, 0.3339, 0.5042], ["Si", 0.6663, 0.6668, 0.5036], ["Si", 0.8339, 0.0005, 0.5035], ["Si", 0.6671, 0.1685, 0.5043], ["Si", 0.8338, 0.4996, 0.5036], ["Si", 0.0007, 0.8344, 0.5034], ["Si", 0.0004, 0.3334, 0.5034], ["C", 0.1667, 0.5, 0.4908], ["C", 0.3333, 0.8333, 0.4908], ["C", 0.1667, 1.0, 0.4908], ["C", 0.3333, 0.3333, 0.4908], ["C", 0.5, 0.6667, 0.4908], ["C", 0.5, 0.1667, 0.4908], ["C", 0.6667, 0.5, 0.4908], ["C", 0.8333, 0.8333, 0.4908], ["C", 0.6667, 1.0, 0.4908], ["C", 0.8333, 0.3333, 0.4908], ["C", 0.0, 0.6667, 0.4908], ["C", 0.0, 0.1667, 0.4908], ["Si", 0.1667, 0.5, 0.4525], ["Si", 0.3333, 0.8333, 0.4525], ["Si", 0.1667, 1.0, 0.4525], ["Si", 0.3333, 0.3333, 0.4525], ["Si", 0.5, 0.6667, 0.4525], ["Si", 0.5, 0.1667, 0.4525], ["Si", 0.6667, 0.5, 0.4525], ["Si", 0.8333, 0.8333, 0.4525], ["Si", 0.6667, 1.0, 0.4525], ["Si", 0.8333, 0.3333, 0.4525], ["Si", 0.0, 0.6667, 0.4525], ["Si", 0.0, 0.1667, 0.4525], ["C", 0.1667, 0.6667, 0.4397], ["C", 0.3333, 0.0, 0.4397], ["C", 0.1667, 0.1667, 0.4397], ["C", 0.3333, 0.5, 0.4397], ["C", 0.5, 0.8333, 0.4397], ["C", 0.5, 0.3333, 0.4397], ["C", 0.6667, 0.6667, 0.4397], ["C", 0.8333, 0.0, 0.4397], ["C", 0.6667, 0.1667, 0.4397], ["C", 0.8333, 0.5, 0.4397], ["C", 0.0, 0.8333, 0.4397], ["C", 0.0, 0.3333, 0.4397], ["Si", 0.1667, 0.6667, 0.4015], ["Si", 0.3333, 0.0, 0.4015], ["Si", 0.1667, 0.1667, 0.4015], ["Si", 0.3333, 0.5, 0.4015], ["Si", 0.5, 0.8333, 0.4015], ["Si", 0.5, 0.3333, 0.4015], ["Si", 0.6667, 0.6667, 0.4015], ["Si", 0.8333, 0.0, 0.4015], ["Si", 0.6667, 0.1667, 0.4015], ["Si", 0.8333, 0.5, 0.4015], ["Si", 0.0, 0.8333, 0.4015], ["Si", 0.0, 0.3333, 0.4015], ["C", 1.0, 0.5, 0.3889], ["C", 0.1667, 0.8333, 0.3889], ["C", 0.0, 0.0, 0.3889], ["C", 0.1667, 0.3333, 0.3889], ["C", 0.3333, 0.6667, 0.3889], ["C", 0.3333, 0.1667, 0.3889], ["C", 0.5, 0.5, 0.3889], ["C", 0.6667, 0.8333, 0.3889], ["C", 0.5, 1.0, 0.3889], ["C", 0.6667, 0.3333, 0.3889], ["C", 0.8333, 0.6667, 0.3889], ["C", 0.8333, 0.1667, 0.3889], ["Si", 1.0, 0.5, 0.3506], ["Si", 0.1667, 0.8333, 0.3506], ["Si", 0.0, 0.0, 0.3506], ["Si", 0.1667, 0.3333, 0.3506], ["Si", 0.3333, 0.6667, 0.3506], ["Si", 0.3333, 0.1667, 0.3506], ["Si", 0.5, 0.5, 0.3506], ["Si", 0.6667, 0.8333, 0.3506], ["Si", 0.5, 1.0, 0.3506], ["Si", 0.6667, 0.3333, 0.3506], ["Si", 0.8333, 0.6667, 0.3506], ["Si", 0.8333, 0.1667, 0.3506], ["C", 0.1667, 0.6667, 0.3379], ["C", 0.3333, 0.0, 0.3379], ["C", 0.1667, 0.1667, 0.3379], ["C", 0.3333, 0.5, 0.3379], ["C", 0.5, 0.8333, 0.3379], ["C", 0.5, 0.3333, 0.3379], ["C", 0.6667, 0.6667, 0.3379], ["C", 0.8333, 0.0, 0.3379], ["C", 0.6667, 0.1667, 0.3379], ["C", 0.8333, 0.5, 0.3379], ["C", 0.0, 0.8333, 0.3379], ["C", 0.0, 0.3333, 0.3379], ["H", 0.1667, 0.6667, 0.3162], ["H", 0.3333, 0.0, 0.3162], ["H", 0.1667, 0.1667, 0.3162], ["H", 0.3333, 0.5, 0.3162], ["H", 0.5, 0.8333, 0.3162], ["H", 0.5, 0.3333, 0.3162], ["H", 0.6667, 0.6667, 0.3162], ["H", 0.8333, 0.0, 0.3162], ["H", 0.6667, 0.1667, 0.3162], ["H", 0.8333, 0.5, 0.3162], ["H", 0.0, 0.8333, 0.3162], ["H", 0.0, 0.3333, 0.3162], ["Si", 0.0001, 0.5059, 0.9991], ["Si", 0.1636, 0.8345, 0.9989], ["Si", 0.9954, 0.0053, 0.998], ["Si", 0.1731, 0.3397, 0.9992], ["Si", 0.3313, 0.6697, 0.0006], ["Si", 0.3363, 0.1724, 0.9996], ["Si", 0.5016, 0.5066, 0.0001], ["Si", 0.6686, 0.8359, 0.9997], ["Si", 0.5013, 0.0053, 0.0005], ["Si", 0.667, 0.3397, 0.0021], ["Si", 0.8293, 0.6692, 0.0018], ["Si", 0.8312, 0.1684, 0.0005], ["C", 0.166, 0.6704, 0.0126], ["C", 0.3317, 0.002, 0.0119], ["C", 0.1667, 0.1691, 0.0111], ["C", 0.3349, 0.5052, 0.0131], ["C", 0.5004, 0.8367, 0.0116], ["C", 0.4987, 0.3387, 0.0133], ["C", 0.6648, 0.6702, 0.0139], ["C", 0.832, 0.0028, 0.0131], ["C", 0.6668, 0.1706, 0.0135], ["C", 0.8354, 0.5046, 0.0133], ["C", 0.9992, 0.8388, 0.0116], ["C", 0.0019, 0.3375, 0.011], ["Si", 0.1664, 0.6672, 0.0508], ["Si", 0.3327, 0.0001, 0.0506], ["Si", 0.1665, 0.1669, 0.0502], ["Si", 0.3337, 0.5008, 0.051], ["Si", 0.5002, 0.8339, 0.0506], ["Si", 0.4993, 0.3343, 0.0512], ["Si", 0.666, 0.6672, 0.0514], ["Si", 0.8332, 0.0002, 0.0509], ["Si", 0.6667, 0.1669, 0.0513], ["Si", 0.8341, 0.5008, 0.0513], ["Si", 0.0002, 0.835, 0.0504], ["Si", 0.0006, 0.3342, 0.0503], ["C", 0.1667, 0.5, 0.0636], ["C", 0.3333, 0.8333, 0.0636], ["C", 0.1667, 1.0, 0.0636], ["C", 0.3333, 0.3333, 0.0636], ["C", 0.5, 0.6667, 0.0636], ["C", 0.5, 0.1667, 0.0636], ["C", 0.6667, 0.5, 0.0636], ["C", 0.8333, 0.8333, 0.0636], ["C", 0.6667, 1.0, 0.0636], ["C", 0.8333, 0.3333, 0.0636], ["C", 0.0, 0.6667, 0.0636], ["C", 0.0, 0.1667, 0.0636], ["Si", 0.1667, 0.5, 0.1019], ["Si", 0.3333, 0.8333, 0.1019], ["Si", 0.1667, 1.0, 0.1019], ["Si", 0.3333, 0.3333, 0.1019], ["Si", 0.5, 0.6667, 0.1019], ["Si", 0.5, 0.1667, 0.1019], ["Si", 0.6667, 0.5, 0.1019], ["Si", 0.8333, 0.8333, 0.1019], ["Si", 0.6667, 1.0, 0.1019], ["Si", 0.8333, 0.3333, 0.1019], ["Si", 0.0, 0.6667, 0.1019], ["Si", 0.0, 0.1667, 0.1019], ["C", 0.1667, 0.6667, 0.1146], ["C", 0.3333, 0.0, 0.1146], ["C", 0.1667, 0.1667, 0.1146], ["C", 0.3333, 0.5, 0.1146], ["C", 0.5, 0.8333, 0.1146], ["C", 0.5, 0.3333, 0.1146], ["C", 0.6667, 0.6667, 0.1146], ["C", 0.8333, 0.0, 0.1146], ["C", 0.6667, 0.1667, 0.1146], ["C", 0.8333, 0.5, 0.1146], ["C", 0.0, 0.8333, 0.1146], ["C", 0.0, 0.3333, 0.1146], ["Si", 0.1667, 0.6667, 0.1528], ["Si", 0.3333, 0.0, 0.1528], ["Si", 0.1667, 0.1667, 0.1528], ["Si", 0.3333, 0.5, 0.1528], ["Si", 0.5, 0.8333, 0.1528], ["Si", 0.5, 0.3333, 0.1528], ["Si", 0.6667, 0.6667, 0.1528], ["Si", 0.8333, 0.0, 0.1528], ["Si", 0.6667, 0.1667, 0.1528], ["Si", 0.8333, 0.5, 0.1528], ["Si", 0.0, 0.8333, 0.1528], ["Si", 0.0, 0.3333, 0.1528], ["C", 1.0, 0.5, 0.1654], ["C", 0.1667, 0.8333, 0.1654], ["C", 0.0, 0.0, 0.1654], ["C", 0.1667, 0.3333, 0.1654], ["C", 0.3333, 0.6667, 0.1654], ["C", 0.3333, 0.1667, 0.1654], ["C", 0.5, 0.5, 0.1654], ["C", 0.6667, 0.8333, 0.1654], ["C", 0.5, 1.0, 0.1654], ["C", 0.6667, 0.3333, 0.1654], ["C", 0.8333, 0.6667, 0.1654], ["C", 0.8333, 0.1667, 0.1654], ["Si", 1.0, 0.5, 0.2037], ["Si", 0.1667, 0.8333, 0.2037], ["Si", 0.0, 0.0, 0.2037], ["Si", 0.1667, 0.3333, 0.2037], ["Si", 0.3333, 0.6667, 0.2037], ["Si", 0.3333, 0.1667, 0.2037], ["Si", 0.5, 0.5, 0.2037], ["Si", 0.6667, 0.8333, 0.2037], ["Si", 0.5, 1.0, 0.2037], ["Si", 0.6667, 0.3333, 0.2037], ["Si", 0.8333, 0.6667, 0.2037], ["Si", 0.8333, 0.1667, 0.2037], ["C", 0.1667, 0.6667, 0.2165], ["C", 0.3333, 0.0, 0.2165], ["C", 0.1667, 0.1667, 0.2165], ["C", 0.3333, 0.5, 0.2165], ["C", 0.5, 0.8333, 0.2165], ["C", 0.5, 0.3333, 0.2165], ["C", 0.6667, 0.6667, 0.2165], ["C", 0.8333, 0.0, 0.2165], ["C", 0.6667, 0.1667, 0.2165], ["C", 0.8333, 0.5, 0.2165], ["C", 0.0, 0.8333, 0.2165], ["C", 0.0, 0.3333, 0.2165], ["H", 0.1667, 0.6667, 0.2381], ["H", 0.3333, 0.0, 0.2381], ["H", 0.1667, 0.1667, 0.2381], ["H", 0.3333, 0.5, 0.2381], ["H", 0.5, 0.8333, 0.2381], ["H", 0.5, 0.3333, 0.2381], ["H", 0.6667, 0.6667, 0.2381], ["H", 0.8333, 0.0, 0.2381], ["H", 0.6667, 0.1667, 0.2381], ["H", 0.8333, 0.5, 0.2381], ["H", 0.0, 0.8333, 0.2381], ["H", 0.0, 0.3333, 0.2381], ["Nb", 0.3715, 0.3539, 0.7125], ["O", 0.8435, 0.6727, 0.5852], ["O", 0.997, 0.96, 0.8588], ["O", 0.1723, 0.8363, 0.5869], ["O", 0.9836, 0.1982, 0.9185], ["Nb", 0.5259, 0.9976, 0.6264], ["Nb", 0.3353, 0.5282, 0.9433], ["O", 0.0035, 0.5249, 0.9661], ["O", 0.2078, 0.4659, 0.9149], ["O", 0.3314, 0.1834, 0.7383], ["O", 0.1801, 0.8189, 0.8516], ["O", 0.6417, 0.3309, 0.8742], ["Y", 0.6087, 0.8456, 0.8885], ["O", 0.1082, 0.535, 0.8687], ["O", 0.9209, 0.2864, 0.7479], ["O", 0.4847, 0.5068, 0.6911], ["Y", 0.7105, 0.311, 0.6754], ["O", 0.3599, 0.8459, 0.6385], ["O", 0.6894, 0.2925, 0.9228], ["O", 0.2217, 0.3983, 0.7211], ["O", 0.16, 0.0349, 0.641], ["O", 0.003, 0.1568, 0.6287], ["O", 0.6907, 0.3804, 0.5906], ["O", 0.3201, 0.66, 0.9666], ["O", 0.7253, 0.7187, 0.7761], ["Nb", 0.9789, 0.3207, 0.6148], ["O", 0.6807, 0.4858, 0.652], ["O", 0.8567, 0.6301, 0.8692], ["O", 0.5619, 0.1337, 0.7614], ["O", 0.836, 0.6416, 0.7264], ["O", 0.1646, 0.4797, 0.6294], ["Nb", 0.7019, 0.6869, 0.9403], ["Y", 0.0917, 0.7917, 0.7289], ["Nb", 0.3586, 0.5171, 0.6153], ["O", 0.8138, 0.9891, 0.7545], ["Nb", 0.7047, 0.5617, 0.7538], ["O", 0.7572, 0.452, 0.7749], ["Y", 0.7687, 0.2592, 0.7787], ["O", 0.9345, 0.792, 0.8122], ["O", 0.0616, 0.257, 0.8616], ["Nb", 0.6144, 0.1521, 0.891], ["O", 0.506, 0.0133, 0.5884], ["Nb", 0.062, 0.0464, 0.6761], ["O", 0.9749, 0.0164, 0.9653], ["O", 0.4964, 0.971, 0.8762], ["Nb", 0.0255, 0.3508, 0.8898], ["O", 0.4385, 0.1073, 0.9133], ["O", 0.6801, 0.833, 0.9666], ["Nb", 0.4581, 0.1182, 0.7298], ["Nb", 0.7713, 0.5491, 0.6172], ["Nb", 0.9028, 0.1129, 0.838], ["O", 0.2383, 0.2118, 0.686], ["Nb", 0.0482, 0.4167, 0.7226], ["O", 0.0389, 0.9035, 0.7606], ["Nb", 0.8245, 0.9278, 0.6184], ["O", 0.4033, 0.6964, 0.8693], ["O", 0.5146, 0.4634, 0.7434], ["O", 0.4732, 0.6353, 0.6407], ["O", 0.7486, 0.9649, 0.855], ["Nb", 0.9887, 0.8005, 0.847], ["O", 0.8493, 0.1788, 0.5876], ["Nb", 0.1868, 0.1594, 0.6133], ["O", 0.3302, 0.6536, 0.5887], ["Nb", 0.8941, 0.9031, 0.7787], ["O", 0.3158, 0.1562, 0.5872], ["Y", 0.1658, 0.6911, 0.6161], ["O", 0.6492, 0.5237, 0.9164], ["O", 0.5057, 0.5259, 0.9664], ["O", 0.1482, 0.8152, 0.9656], ["O", 0.7902, 0.8597, 0.9193], ["O", 0.9953, 0.0014, 0.5891], ["O", 0.2155, 0.7456, 0.9119], ["O", 0.8516, 0.3153, 0.6381], ["O", 0.878, 0.9181, 0.6564], ["O", 0.8208, 0.1558, 0.9674], ["O", 0.7484, 0.7244, 0.626], ["O", 0.3627, 0.1824, 0.9664], ["O", 0.5079, 0.0241, 0.9671], ["O", 0.9536, 0.4902, 0.9111], ["O", 0.4935, 0.5125, 0.5884], ["O", 0.6654, 0.1111, 0.7088], ["O", 0.9331, 0.4002, 0.694], ["O", 0.9552, 0.05, 0.8065], ["Nb", 0.8489, 0.0505, 0.9391], ["O", 0.1695, 0.3245, 0.5874], ["O", 0.8068, 0.6635, 0.9692], ["Nb", 0.5188, 0.18, 0.9471], ["O", 0.8292, 0.21, 0.8196], ["O", 0.6844, 0.8462, 0.7018], ["O", 0.3259, 0.9278, 0.7229], ["O", 0.2079, 0.3637, 0.9665], ["O", 0.6934, 0.8552, 0.5873], ["Nb", 0.0553, 0.6685, 0.9373], ["Nb", 0.7772, 0.4831, 0.8969], ["O", 0.6873, 0.9703, 0.634], ["O", 0.9474, 0.6117, 0.6312], ["O", 0.5115, 0.6609, 0.9241], ["Nb", 0.251, 0.7239, 0.8745], ["O", 0.9152, 0.6994, 0.924], ["O", 0.5361, 0.278, 0.7037], ["O", 0.5529, 0.1477, 0.6467], ["O", 0.9521, 0.1173, 0.6985], ["O", 0.0598, 0.9075, 0.6959], ["O", 0.1026, 0.5956, 0.7362], ["Nb", 0.7741, 0.0233, 0.717], ["O", 0.6846, 0.0358, 0.9166], ["Y", 0.6581, 0.6816, 0.6691], ["O", 0.3155, 0.3318, 0.6304], ["O", 0.008, 0.4842, 0.5877], ["O", 0.6585, 0.3404, 0.9696], ["O", 0.8294, 0.2493, 0.8809]]}, "structure_after_r2scan": {"lattice_angstrom": [[9.228, 5.328, 0.0], [-9.228, 5.328, 0.0], [0.0, 0.0, 49.434]], "sites_fractional": [["Si", 0.0011, 0.4976, 0.5542], ["Si", 0.1672, 0.8334, 0.5544], ["Si", 0.9967, 0.9962, 0.5548], ["Si", 0.1663, 0.3308, 0.5536], ["Si", 0.3326, 0.6635, 0.5547], ["Si", 0.3305, 0.1637, 0.554], ["Si", 0.4977, 0.4997, 0.5545], ["Si", 0.6675, 0.8319, 0.5534], ["Si", 0.5014, 0.0013, 0.555], ["Si", 0.6711, 0.3401, 0.5563], ["Si", 0.8355, 0.6668, 0.5537], ["Si", 0.8347, 0.168, 0.5539], ["C", 0.1674, 0.6657, 0.5419], ["C", 0.3352, 0.0002, 0.5418], ["C", 0.1638, 0.1631, 0.5416], ["C", 0.3324, 0.4985, 0.5413], ["C", 0.4996, 0.8327, 0.5424], ["C", 0.5001, 0.3329, 0.543], ["C", 0.6662, 0.6645, 0.5416], ["C", 0.8335, 0.0003, 0.5416], ["C", 0.6675, 0.1698, 0.5429], ["C", 0.8357, 0.5005, 0.5416], ["C", 0.0005, 0.834, 0.5415], ["C", 0.001, 0.3325, 0.541], ["Si", 0.1666, 0.6662, 0.5037], ["Si", 0.3338, 0.0, 0.5037], ["Si", 0.1655, 0.1655, 0.5035], ["Si", 0.333, 0.4998, 0.5034], ["Si", 0.4995, 0.8331, 0.5038], ["Si", 0.5003, 0.3332, 0.5041], ["Si", 0.6663, 0.6659, 0.5035], ["Si", 0.8338, 0.0002, 0.5035], ["Si", 0.6667, 0.1677, 0.5041], ["Si", 0.8337, 0.4998, 0.5036], ["Si", 0.0001, 0.8337, 0.5035], ["Si", 0.0002, 0.3333, 0.5033], ["C", 0.1667, 0.5, 0.4908], ["C", 0.3333, 0.8333, 0.4908], ["C", 0.1667, 1.0, 0.4908], ["C", 0.3333, 0.3333, 0.4908], ["C", 0.5, 0.6667, 0.4908], ["C", 0.5, 0.1667, 0.4908], ["C", 0.6667, 0.5, 0.4908], ["C", 0.8333, 0.8333, 0.4908], ["C", 0.6667, 1.0, 0.4908], ["C", 0.8333, 0.3333, 0.4908], ["C", 0.0, 0.6667, 0.4908], ["C", 0.0, 0.1667, 0.4908], ["Si", 0.1667, 0.5, 0.4525], ["Si", 0.3333, 0.8333, 0.4525], ["Si", 0.1667, 1.0, 0.4525], ["Si", 0.3333, 0.3333, 0.4525], ["Si", 0.5, 0.6667, 0.4525], ["Si", 0.5, 0.1667, 0.4525], ["Si", 0.6667, 0.5, 0.4525], ["Si", 0.8333, 0.8333, 0.4525], ["Si", 0.6667, 1.0, 0.4525], ["Si", 0.8333, 0.3333, 0.4525], ["Si", 0.0, 0.6667, 0.4525], ["Si", 0.0, 0.1667, 0.4525], ["C", 0.1667, 0.6667, 0.4397], ["C", 0.3333, 0.0, 0.4397], ["C", 0.1667, 0.1667, 0.4397], ["C", 0.3333, 0.5, 0.4397], ["C", 0.5, 0.8333, 0.4397], ["C", 0.5, 0.3333, 0.4397], ["C", 0.6667, 0.6667, 0.4397], ["C", 0.8333, 0.0, 0.4397], ["C", 0.6667, 0.1667, 0.4397], ["C", 0.8333, 0.5, 0.4397], ["C", 0.0, 0.8333, 0.4397], ["C", 0.0, 0.3333, 0.4397], ["Si", 0.1667, 0.6667, 0.4015], ["Si", 0.3333, 0.0, 0.4015], ["Si", 0.1667, 0.1667, 0.4015], ["Si", 0.3333, 0.5, 0.4015], ["Si", 0.5, 0.8333, 0.4015], ["Si", 0.5, 0.3333, 0.4015], ["Si", 0.6667, 0.6667, 0.4015], ["Si", 0.8333, 0.0, 0.4015], ["Si", 0.6667, 0.1667, 0.4015], ["Si", 0.8333, 0.5, 0.4015], ["Si", 0.0, 0.8333, 0.4015], ["Si", 0.0, 0.3333, 0.4015], ["C", 1.0, 0.5, 0.3889], ["C", 0.1667, 0.8333, 0.3889], ["C", 0.0, 0.0, 0.3889], ["C", 0.1667, 0.3333, 0.3889], ["C", 0.3333, 0.6667, 0.3889], ["C", 0.3333, 0.1667, 0.3889], ["C", 0.5, 0.5, 0.3889], ["C", 0.6667, 0.8333, 0.3889], ["C", 0.5, 1.0, 0.3889], ["C", 0.6667, 0.3333, 0.3889], ["C", 0.8333, 0.6667, 0.3889], ["C", 0.8333, 0.1667, 0.3889], ["Si", 1.0, 0.5, 0.3506], ["Si", 0.1667, 0.8333, 0.3506], ["Si", 0.0, 0.0, 0.3506], ["Si", 0.1667, 0.3333, 0.3506], ["Si", 0.3333, 0.6667, 0.3506], ["Si", 0.3333, 0.1667, 0.3506], ["Si", 0.5, 0.5, 0.3506], ["Si", 0.6667, 0.8333, 0.3506], ["Si", 0.5, 1.0, 0.3506], ["Si", 0.6667, 0.3333, 0.3506], ["Si", 0.8333, 0.6667, 0.3506], ["Si", 0.8333, 0.1667, 0.3506], ["C", 0.1667, 0.6667, 0.3379], ["C", 0.3333, 0.0, 0.3379], ["C", 0.1667, 0.1667, 0.3379], ["C", 0.3333, 0.5, 0.3379], ["C", 0.5, 0.8333, 0.3379], ["C", 0.5, 0.3333, 0.3379], ["C", 0.6667, 0.6667, 0.3379], ["C", 0.8333, 0.0, 0.3379], ["C", 0.6667, 0.1667, 0.3379], ["C", 0.8333, 0.5, 0.3379], ["C", 0.0, 0.8333, 0.3379], ["C", 0.0, 0.3333, 0.3379], ["H", 0.1667, 0.6667, 0.3162], ["H", 0.3333, 0.0, 0.3162], ["H", 0.1667, 0.1667, 0.3162], ["H", 0.3333, 0.5, 0.3162], ["H", 0.5, 0.8333, 0.3162], ["H", 0.5, 0.3333, 0.3162], ["H", 0.6667, 0.6667, 0.3162], ["H", 0.8333, 0.0, 0.3162], ["H", 0.6667, 0.1667, 0.3162], ["H", 0.8333, 0.5, 0.3162], ["H", 0.0, 0.8333, 0.3162], ["H", 0.0, 0.3333, 0.3162], ["Si", 0.9991, 0.5016, 0.9994], ["Si", 0.1625, 0.8319, 0.9995], ["Si", 0.9958, 0.0007, 0.9987], ["Si", 0.1721, 0.3363, 0.9991], ["Si", 0.3311, 0.6668, 0.0004], ["Si", 0.3369, 0.1691, 0.999], ["Si", 0.5009, 0.5033, 0.0003], ["Si", 0.6689, 0.8333, 0.9995], ["Si", 0.5014, 0.0026, 0.0005], ["Si", 0.6669, 0.3361, 0.0019], ["Si", 0.8293, 0.6662, 0.0021], ["Si", 0.831, 0.1646, 0.0004], ["C", 0.1657, 0.6674, 0.0125], ["C", 0.3317, 0.9995, 0.0117], ["C", 0.1676, 0.1667, 0.0109], ["C", 0.3342, 0.5024, 0.013], ["C", 0.5003, 0.8341, 0.0114], ["C", 0.4988, 0.3358, 0.013], ["C", 0.6645, 0.6675, 0.0137], ["C", 0.8321, 0.0001, 0.0132], ["C", 0.667, 0.1681, 0.0134], ["C", 0.8346, 0.5014, 0.0133], ["C", 0.9986, 0.8353, 0.0122], ["C", 0.0013, 0.3342, 0.011], ["Si", 0.1663, 0.6666, 0.0508], ["Si", 0.3327, 0.9998, 0.0505], ["Si", 0.1669, 0.1665, 0.0502], ["Si", 0.3335, 0.5003, 0.051], ["Si", 0.5002, 0.8334, 0.0506], ["Si", 0.4993, 0.3338, 0.051], ["Si", 0.6659, 0.6668, 0.0514], ["Si", 0.833, 0.9996, 0.051], ["Si", 0.6668, 0.1666, 0.0512], ["Si", 0.8338, 0.5001, 0.0513], ["Si", 0.9999, 0.8342, 0.0507], ["Si", 0.0004, 0.3335, 0.0503], ["C", 0.1667, 0.5, 0.0636], ["C", 0.3333, 0.8333, 0.0636], ["C", 0.1667, 1.0, 0.0636], ["C", 0.3333, 0.3333, 0.0636], ["C", 0.5, 0.6667, 0.0636], ["C", 0.5, 0.1667, 0.0636], ["C", 0.6667, 0.5, 0.0636], ["C", 0.8333, 0.8333, 0.0636], ["C", 0.6667, 1.0, 0.0636], ["C", 0.8333, 0.3333, 0.0636], ["C", 0.0, 0.6667, 0.0636], ["C", 0.0, 0.1667, 0.0636], ["Si", 0.1667, 0.5, 0.1019], ["Si", 0.3333, 0.8333, 0.1019], ["Si", 0.1667, 1.0, 0.1019], ["Si", 0.3333, 0.3333, 0.1019], ["Si", 0.5, 0.6667, 0.1019], ["Si", 0.5, 0.1667, 0.1019], ["Si", 0.6667, 0.5, 0.1019], ["Si", 0.8333, 0.8333, 0.1019], ["Si", 0.6667, 1.0, 0.1019], ["Si", 0.8333, 0.3333, 0.1019], ["Si", 0.0, 0.6667, 0.1019], ["Si", 0.0, 0.1667, 0.1019], ["C", 0.1667, 0.6667, 0.1146], ["C", 0.3333, 0.0, 0.1146], ["C", 0.1667, 0.1667, 0.1146], ["C", 0.3333, 0.5, 0.1146], ["C", 0.5, 0.8333, 0.1146], ["C", 0.5, 0.3333, 0.1146], ["C", 0.6667, 0.6667, 0.1146], ["C", 0.8333, 0.0, 0.1146], ["C", 0.6667, 0.1667, 0.1146], ["C", 0.8333, 0.5, 0.1146], ["C", 0.0, 0.8333, 0.1146], ["C", 0.0, 0.3333, 0.1146], ["Si", 0.1667, 0.6667, 0.1528], ["Si", 0.3333, 0.0, 0.1528], ["Si", 0.1667, 0.1667, 0.1528], ["Si", 0.3333, 0.5, 0.1528], ["Si", 0.5, 0.8333, 0.1528], ["Si", 0.5, 0.3333, 0.1528], ["Si", 0.6667, 0.6667, 0.1528], ["Si", 0.8333, 0.0, 0.1528], ["Si", 0.6667, 0.1667, 0.1528], ["Si", 0.8333, 0.5, 0.1528], ["Si", 0.0, 0.8333, 0.1528], ["Si", 0.0, 0.3333, 0.1528], ["C", 1.0, 0.5, 0.1654], ["C", 0.1667, 0.8333, 0.1654], ["C", 0.0, 0.0, 0.1654], ["C", 0.1667, 0.3333, 0.1654], ["C", 0.3333, 0.6667, 0.1654], ["C", 0.3333, 0.1667, 0.1654], ["C", 0.5, 0.5, 0.1654], ["C", 0.6667, 0.8333, 0.1654], ["C", 0.5, 1.0, 0.1654], ["C", 0.6667, 0.3333, 0.1654], ["C", 0.8333, 0.6667, 0.1654], ["C", 0.8333, 0.1667, 0.1654], ["Si", 1.0, 0.5, 0.2037], ["Si", 0.1667, 0.8333, 0.2037], ["Si", 0.0, 0.0, 0.2037], ["Si", 0.1667, 0.3333, 0.2037], ["Si", 0.3333, 0.6667, 0.2037], ["Si", 0.3333, 0.1667, 0.2037], ["Si", 0.5, 0.5, 0.2037], ["Si", 0.6667, 0.8333, 0.2037], ["Si", 0.5, 1.0, 0.2037], ["Si", 0.6667, 0.3333, 0.2037], ["Si", 0.8333, 0.6667, 0.2037], ["Si", 0.8333, 0.1667, 0.2037], ["C", 0.1667, 0.6667, 0.2165], ["C", 0.3333, 0.0, 0.2165], ["C", 0.1667, 0.1667, 0.2165], ["C", 0.3333, 0.5, 0.2165], ["C", 0.5, 0.8333, 0.2165], ["C", 0.5, 0.3333, 0.2165], ["C", 0.6667, 0.6667, 0.2165], ["C", 0.8333, 0.0, 0.2165], ["C", 0.6667, 0.1667, 0.2165], ["C", 0.8333, 0.5, 0.2165], ["C", 0.0, 0.8333, 0.2165], ["C", 0.0, 0.3333, 0.2165], ["H", 0.1667, 0.6667, 0.2381], ["H", 0.3333, 0.0, 0.2381], ["H", 0.1667, 0.1667, 0.2381], ["H", 0.3333, 0.5, 0.2381], ["H", 0.5, 0.8333, 0.2381], ["H", 0.5, 0.3333, 0.2381], ["H", 0.6667, 0.6667, 0.2381], ["H", 0.8333, 0.0, 0.2381], ["H", 0.6667, 0.1667, 0.2381], ["H", 0.8333, 0.5, 0.2381], ["H", 0.0, 0.8333, 0.2381], ["H", 0.0, 0.3333, 0.2381], ["Nb", 0.3697, 0.2617, 0.7145], ["O", 0.8402, 0.6701, 0.5865], ["O", 0.021, 0.915, 0.8536], ["O", 0.169, 0.8331, 0.5866], ["O", 0.9887, 0.1634, 0.9199], ["Nb", 0.5402, 0.9803, 0.6254], ["Nb", 0.3324, 0.5211, 0.9434], ["O", 0.0013, 0.515, 0.966], ["O", 0.2113, 0.4574, 0.9131], ["O", 0.3364, 0.0945, 0.7388], ["O", 0.1625, 0.7374, 0.8585], ["O", 0.6676, 0.3159, 0.8738], ["Y", 0.6104, 0.8268, 0.888], ["O", 0.1041, 0.451, 0.8644], ["O", 0.9094, 0.183, 0.7445], ["O", 0.4854, 0.4123, 0.692], ["Y", 0.7213, 0.2958, 0.6752], ["O", 0.3705, 0.8371, 0.6376], ["O", 0.7076, 0.2885, 0.9233], ["O", 0.2185, 0.306, 0.7204], ["O", 0.1702, 0.0175, 0.6389], ["O", 0.0133, 0.1673, 0.6284], ["O", 0.6898, 0.3705, 0.5893], ["O", 0.3211, 0.6556, 0.9664], ["O", 0.7393, 0.6224, 0.7744], ["Nb", 0.9779, 0.3152, 0.6139], ["O", 0.6845, 0.4536, 0.6511], ["O", 0.8376, 0.6012, 0.869], ["O", 0.5496, 0.0306, 0.7631], ["O", 0.8267, 0.5289, 0.7221], ["O", 0.1617, 0.4785, 0.6282], ["Nb", 0.6973, 0.6661, 0.9403], ["Y", 0.0877, 0.6983, 0.7237], ["Nb", 0.3496, 0.5049, 0.6144], ["O", 0.808, 0.8928, 0.7553], ["Nb", 0.7075, 0.4629, 0.7518], ["O", 0.7591, 0.3501, 0.7717], ["Y", 0.7637, 0.1547, 0.7774], ["O", 0.9524, 0.7167, 0.8108], ["O", 0.0593, 0.1753, 0.8612], ["Nb", 0.6261, 0.1369, 0.8906], ["O", 0.5094, 0.0058, 0.5883], ["Nb", 0.0671, 0.9727, 0.6759], ["O", 0.9757, 0.0028, 0.9659], ["O", 0.5486, 0.9786, 0.8698], ["Nb", 0.0284, 0.2819, 0.8865], ["O", 0.4539, 0.0963, 0.9124], ["O", 0.682, 0.8298, 0.9664], ["Nb", 0.462, 0.0243, 0.7301], ["Nb", 0.7811, 0.5277, 0.617], ["Nb", 0.9105, 0.0274, 0.836], ["O", 0.2508, 0.1184, 0.6878], ["Nb", 0.041, 0.3187, 0.7199], ["O", 0.0369, 0.8125, 0.7559], ["Nb", 0.8101, 0.8753, 0.6168], ["O", 0.3892, 0.6775, 0.875], ["O", 0.5138, 0.3749, 0.7449], ["O", 0.4556, 0.6135, 0.6422], ["O", 0.7537, 0.8855, 0.8537], ["Nb", 0.9914, 0.74, 0.8466], ["O", 0.8464, 0.1795, 0.5869], ["Nb", 0.1792, 0.1483, 0.6142], ["O", 0.3288, 0.6495, 0.5882], ["Nb", 0.9005, 0.8101, 0.7771], ["O", 0.3076, 0.1533, 0.5869], ["Y", 0.1705, 0.6924, 0.6155], ["O", 0.6426, 0.5009, 0.9179], ["O", 0.5039, 0.5198, 0.9665], ["O", 0.1441, 0.8135, 0.9663], ["O", 0.7882, 0.8388, 0.9198], ["O", 0.988, 0.9908, 0.5892], ["O", 0.2193, 0.7274, 0.9174], ["O", 0.8508, 0.3312, 0.6352], ["O", 0.9057, 0.8965, 0.6508], ["O", 0.8208, 0.1466, 0.9673], ["O", 0.7172, 0.6763, 0.6268], ["O", 0.3653, 0.1762, 0.9656], ["O", 0.5106, 0.0211, 0.9669], ["O", 0.9743, 0.4971, 0.907], ["O", 0.4841, 0.5041, 0.5877], ["O", 0.6511, 0.0013, 0.7138], ["O", 0.9289, 0.307, 0.6911], ["O", 0.9542, 0.9627, 0.8038], ["Nb", 0.8413, 0.0268, 0.9411], ["O", 0.1669, 0.3251, 0.587], ["O", 0.8096, 0.6573, 0.9693], ["Nb", 0.5241, 0.1762, 0.9468], ["O", 0.8399, 0.1287, 0.8182], ["O", 0.6998, 0.7663, 0.7016], ["O", 0.3207, 0.8385, 0.721], ["O", 0.2054, 0.3586, 0.9662], ["O", 0.6828, 0.8373, 0.5862], ["Nb", 0.0553, 0.6644, 0.9394], ["Nb", 0.7849, 0.4687, 0.8991], ["O", 0.6958, 0.9417, 0.6338], ["O", 0.9576, 0.6231, 0.6319], ["O", 0.5093, 0.6473, 0.9242], ["Nb", 0.208, 0.6294, 0.8827], ["O", 0.9063, 0.6781, 0.9233], ["O", 0.5496, 0.1934, 0.7062], ["O", 0.5747, 0.1281, 0.647], ["O", 0.9624, 0.0403, 0.6996], ["O", 0.0499, 0.8096, 0.69], ["O", 0.0958, 0.4991, 0.7325], ["Nb", 0.7803, 0.94, 0.7186], ["O", 0.6845, 0.016, 0.9173], ["Y", 0.6159, 0.6037, 0.6689], ["O", 0.313, 0.3234, 0.6303], ["O", 0.0044, 0.4863, 0.5875], ["O", 0.6607, 0.334, 0.9692], ["O", 0.8383, 0.207, 0.8804]]}, "definitions": "The barrier for holes is the channel's valence edge less the insulator's, and that for electrons is the insulator's conduction edge less the channel's. By our own rule, the glass's valence edge passes over one filled level for every 20 anions, which in oxides usually puts it 0.2 to 0.7 eV under the highest, and with nitrogen can put it further. Its conduction edge passes over up to as many empty levels that are spread over fewer than ten atoms.", "run_times": ["r²SCAN and HSE06 on the channel's crystal (8 atoms): 8 s on 16 vCPUs (Intel Xeon).", "melt, quench and vibrations of the glass with PET-MAD, 6 runs (99 atoms): 2,454 to 2,585 s each on 4 vCPUs (AMD EPYC).", "r²SCAN relaxation of the glass in the DFT code, 6 runs (99 atoms): 217 to 1,347 s each on 16 vCPUs (AMD EPYC, Intel Xeon).", "levels of the glass in the DFT code, once with HSE06 and twice with dielectric-dependent PBE0, 6 runs (99 atoms): 314 to 1,065 s each on 16 vCPUs (AMD EPYC, Intel Xeon).", "melt and quench of the insulator on the channel with PET-MAD, 10 runs (279 atoms): 1,115 to 1,796 s each on 16 vCPUs (AMD EPYC).", "r²SCAN relaxation of the stack in the DFT code, 10 runs (375 atoms): 280 to 901 s each on 16 vCPUs (Intel Xeon)."]}